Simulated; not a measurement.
{"material": "amorphous Zr₀.₇Ti₀.₃O₂ on Ge", "family": "amorphous insulators on silicon, germanium and other cubic channels", "design": {"channel": "Ge", "host": "Zr", "guest": "Ti", "share": 0.3, "nitrogen": 0}, "what": "one periodic stack of amorphous Zr₀.₇Ti₀.₃O₂ and Ge(001), with two interfaces", "formula": "Ti12Zr28Ge88O96", "method": "A stack is periodic, with two abrupt interfaces on Ge(001), and has no native oxide, interlayer, hydrogen or fixed charge. The insulator has just enough extra anions to take the electrons of the faces' cut bonds. The insulator was melted and quenched between the faces by the learned potential PET-MAD, with every mass set to 25 u, under restraints that keep the channel whole, its back bonds free of anions, the anions apart and the film unpolarised. Then r²SCAN relaxed it for up to about eight steps at one k-point, with the channel's inner planes held, and lined up the two sides by the potentials at their atoms. The insulator's edges are medians over 6 cells of the glass alone, which PET-MAD quenched and r²SCAN relaxed. They are from PBE0 with 1/ε∞ of exact exchange, in one snapshot of PET-MAD's zero-point and 300 K vibrations. The channel's edges are HSE06's at r²SCAN's lattice, with the valence edge raised as spin–orbit coupling raises r²SCAN's. The code is our DFT code, but for the channel's lattice and spin–orbit shift and the glass's ε∞, which are VASP's.", "check_against_measurements": {"summary": "This method failed its check, against internal photoemission from one group on 12 channels and photoemission from seven groups on silicon. Between channels, a change in the insulator's conduction edge over the channel's valence edge was 0.68 eV off (root mean square), where 0.5 was allowed and predicting no change gives 0.70. A change of insulator was 0.69 eV off for electrons, against 0.64, and 0.87 for holes, against 0.92. Without silica, both were about twice as far off as predicting no change. Against internal photoemission, the conduction edges of insulators other than silica lay 0.5 eV too low on silicon, on average, and 0.5 eV too high on germanium. Barriers for holes were 0.7 eV too high on average, and Al₂O₃'s and HfO₂'s on silicon 0.9 to 2.3 eV too high. Nine of the alloy channels weren't compared, SiGe among them. The channel's gap, which the barrier for electrons subtracts, is unchecked, as are the density, the permittivity and the bonds.", "properties": {}}, "caveats": ["The potential feels no long-range field, and it sets where the ions near the interface end up, and so the interface's dipole. Melting eight pairs again in r²SCAN moved their mean barriers by up to 0.7 eV, and the standard errors leave that out.", "A stack has a gap if r²SCAN gives it over 0.3 eV at its one k-point. The others are averaged in, and the mean is unsound if they are the majority.", "By our own rule, a cell is partly crystallised if its cations' strongest Bragg peak is over half a perfect crystal's. Glassy ones have 0.15 to 0.4 of it, and some lie between.", "The hybrid's gaps of these glasses can miss those of real films by about 2 eV either way. Silica's is 9.9 eV against a measured 8.9 (Afanas'ev and Stesmans, 2000)."], "this_stack": {"electron_barrier_ev": 1.548, "hole_barrier_ev": 2.81, "r2scan_gap_at_one_k_point_ev": 0.805}, "mean_of_all_stacks": {"electron_barrier_ev": 1.775, "hole_barrier_ev": 2.583, "percent_with_a_gap": 100.0}, "partly_crystallised": false, "strongest_bragg_peak_of_the_cations": 0.223, "mean_atom_of_the_channel_faces": {"bonds_to_insulator_anions": 2.062, "bonds_to_insulator_cations": 0.0, "bonds_along_the_face": 0.0, "share_with_under_four_bonds": 0.0}, "largest_force_left_ev_angstrom": 0.09, "quench_ps": 13.8, "structure_from_learned_potential": {"lattice_angstrom": [[11.361, 0.0, 0.0], [0.0, 11.361, 0.0], [0.0, 0.0, 29.84]], "sites_fractional": [["Ge", 0.9917, 0.9892, 0.4724], ["Ge", 0.2679, 0.2757, 0.4817], ["Ge", 0.0265, 0.5228, 0.4783], ["Ge", 0.2279, 0.7407, 0.4806], ["Ge", 0.5226, 0.0403, 0.4786], ["Ge", 0.7318, 0.2499, 0.4834], ["Ge", 0.4797, 0.4841, 0.4819], ["Ge", 0.7935, 0.7751, 0.4801], ["Ge", 0.133, 0.3822, 0.4303], ["Ge", 0.3755, 0.1353, 0.4301], ["Ge", 0.1274, 0.8751, 0.427], ["Ge", 0.3731, 0.6287, 0.4339], ["Ge", 0.6233, 0.381, 0.4319], ["Ge", 0.8733, 0.1375, 0.4331], ["Ge", 0.6297, 0.8793, 0.4366], ["Ge", 0.8829, 0.6276, 0.4295], ["Ge", 0.003, 0.2548, 0.3838], ["Ge", 0.2541, 0.0038, 0.3825], ["Ge", 0.003, 0.7505, 0.38], ["Ge", 0.2553, 0.5052, 0.3819], ["Ge", 0.5021, 0.2559, 0.3817], ["Ge", 0.7516, 0.0038, 0.3843], ["Ge", 0.5029, 0.753, 0.3859], ["Ge", 0.7511, 0.5025, 0.3836], ["Ge", 0.125, 0.125, 0.3331], ["Ge", 0.375, 0.375, 0.3331], ["Ge", 0.125, 0.625, 0.3331], ["Ge", 0.375, 0.875, 0.3331], ["Ge", 0.625, 0.125, 0.3331], ["Ge", 0.875, 0.375, 0.3331], ["Ge", 0.625, 0.625, 0.3331], ["Ge", 0.875, 0.875, 0.3331], ["Ge", 0.0, 0.0, 0.2855], ["Ge", 0.25, 0.25, 0.2855], ["Ge", 0.0, 0.5, 0.2855], ["Ge", 0.25, 0.75, 0.2855], ["Ge", 0.5, 0.0, 0.2855], ["Ge", 0.75, 0.25, 0.2855], ["Ge", 0.5, 0.5, 0.2855], ["Ge", 0.75, 0.75, 0.2855], ["Ge", 0.125, 0.375, 0.2379], ["Ge", 0.375, 0.125, 0.2379], ["Ge", 0.125, 0.875, 0.2379], ["Ge", 0.375, 0.625, 0.2379], ["Ge", 0.625, 0.375, 0.2379], ["Ge", 0.875, 0.125, 0.2379], ["Ge", 0.625, 0.875, 0.2379], ["Ge", 0.875, 0.625, 0.2379], ["Ge", 0.0, 0.25, 0.1904], ["Ge", 0.25, 0.0, 0.1904], ["Ge", 0.0, 0.75, 0.1904], ["Ge", 0.25, 0.5, 0.1904], ["Ge", 0.5, 0.25, 0.1904], ["Ge", 0.75, 0.0, 0.1904], ["Ge", 0.5, 0.75, 0.1904], ["Ge", 0.75, 0.5, 0.1904], ["Ge", 0.125, 0.125, 0.1428], ["Ge", 0.375, 0.375, 0.1428], ["Ge", 0.125, 0.625, 0.1428], ["Ge", 0.375, 0.875, 0.1428], ["Ge", 0.625, 0.125, 0.1428], ["Ge", 0.875, 0.375, 0.1428], ["Ge", 0.625, 0.625, 0.1428], ["Ge", 0.875, 0.875, 0.1428], ["Ge", 0.0008, 0.0029, 0.0922], ["Ge", 0.2448, 0.2519, 0.0927], ["Ge", 0.0066, 0.4983, 0.0929], ["Ge", 0.2483, 0.7459, 0.0935], ["Ge", 0.4989, 0.0029, 0.0957], ["Ge", 0.7523, 0.2476, 0.0932], ["Ge", 0.5012, 0.499, 0.0946], ["Ge", 0.7523, 0.7457, 0.0959], ["Ge", 0.127, 0.3766, 0.0399], ["Ge", 0.3719, 0.1244, 0.0477], ["Ge", 0.1209, 0.8695, 0.0453], ["Ge", 0.3665, 0.6098, 0.0465], ["Ge", 0.6273, 0.3753, 0.0473], ["Ge", 0.8771, 0.1286, 0.0418], ["Ge", 0.6248, 0.8724, 0.0522], ["Ge", 0.8797, 0.6247, 0.0479], ["Ge", 0.9751, 0.2792, 0.9902], ["Ge", 0.271, 0.9736, 0.0017], ["Ge", 0.9679, 0.7732, 0.9974], ["Ge", 0.2536, 0.4982, 0.9868], ["Ge", 0.4787, 0.2713, 0.002], ["Ge", 0.754, 0.9816, 0.0027], ["Ge", 0.4853, 0.7566, 0.0076], ["Ge", 0.7674, 0.4891, 0.0016], ["O", 0.1156, 0.6392, 0.5014], ["O", 0.3771, 0.237, 0.605], ["O", 0.1943, 0.5962, 0.8414], ["O", 0.9862, 0.7448, 0.9392], ["O", 0.3981, 0.4946, 0.7295], ["O", 0.3833, 0.3703, 0.5011], ["Ti", 0.3535, 0.5695, 0.838], ["O", 0.3817, 0.4123, 0.8263], ["O", 0.2168, 0.0281, 0.9519], ["O", 0.2825, 0.7605, 0.9045], ["O", 0.5242, 0.721, 0.9512], ["Zr", 0.4288, 0.3656, 0.9041], ["O", 0.4164, 0.4435, 0.6302], ["O", 0.7596, 0.195, 0.8904], ["O", 0.555, 0.1278, 0.627], ["O", 0.6217, 0.5937, 0.6943], ["O", 0.8599, 0.7968, 0.6342], ["O", 0.8536, 0.8756, 0.9814], ["O", 0.7596, 0.3295, 0.5326], ["Zr", 0.9019, 0.3549, 0.5716], ["O", 0.0867, 0.0332, 0.5158], ["Zr", 0.7682, 0.4555, 0.6702], ["O", 0.8153, 0.8696, 0.8174], ["O", 0.9611, 0.0778, 0.7978], ["O", 0.5294, 0.5393, 0.5339], ["O", 0.1922, 0.1696, 0.7737], ["O", 0.7349, 0.0694, 0.7645], ["O", 0.4834, 0.9091, 0.6136], ["O", 0.1037, 0.0694, 0.8641], ["O", 0.1841, 0.4252, 0.7631], ["Ti", 0.1014, 0.3016, 0.7806], ["O", 0.2197, 0.8101, 0.8039], ["Zr", 0.146, 0.997, 0.8001], ["O", 0.0207, 0.8712, 0.7751], ["Zr", 0.6893, 0.3255, 0.8523], ["Ti", 0.1181, 0.3606, 0.8981], ["O", 0.5501, 0.8287, 0.6869], ["Ti", 0.3998, 0.7966, 0.6505], ["O", 0.8837, 0.3318, 0.6463], ["O", 0.4185, 0.6648, 0.795], ["Zr", 0.1954, 0.6744, 0.5836], ["Ti", 0.0862, 0.1407, 0.5612], ["O", 0.1639, 0.6117, 0.6513], ["O", 0.268, 0.78, 0.5351], ["Zr", 0.0739, 0.7012, 0.7965], ["O", 0.1043, 0.6461, 0.7306], ["Zr", 0.9312, 0.1468, 0.8601], ["O", 0.0818, 0.2916, 0.603], ["Zr", 0.4669, 0.3452, 0.7695], ["O", 0.0173, 0.6924, 0.5959], ["Zr", 0.0144, 0.7034, 0.6696], ["O", 0.8295, 0.8711, 0.7182], ["Zr", 0.0327, 0.242, 0.6689], ["O", 0.0175, 0.074, 0.6263], ["O", 0.6714, 0.024, 0.9564], ["O", 0.3014, 0.0022, 0.8323], ["Zr", 0.7146, 0.7568, 0.6773], ["O", 0.4383, 0.9888, 0.9072], ["O", 0.0361, 0.4926, 0.9018], ["O", 0.984, 0.4537, 0.5278], ["O", 0.6382, 0.4203, 0.6228], ["O", 0.277, 0.2568, 0.8944], ["O", 0.3961, 0.392, 0.9772], ["Zr", 0.2697, 0.0803, 0.8902], ["O", 0.6563, 0.7066, 0.7741], ["Ti", 0.5143, 0.6056, 0.7412], ["O", 0.2394, 0.5125, 0.5694], ["Zr", 0.1782, 0.9855, 0.651], ["Ti", 0.8406, 0.6738, 0.5882], ["O", 0.2054, 0.2475, 0.5355], ["O", 0.6235, 0.0164, 0.8421], ["O", 0.6288, 0.2623, 0.7862], ["Zr", 0.7661, 0.562, 0.7832], ["O", 0.4291, 0.167, 0.7827], ["O", 0.7173, 0.5802, 0.9587], ["Zr", 0.6279, 0.6027, 0.9029], ["O", 0.99, 0.2942, 0.7361], ["O", 0.8603, 0.38, 0.9774], ["O", 0.5036, 0.2158, 0.9475], ["O", 0.1611, 0.6257, 0.9758], ["Zr", 0.1279, 0.648, 0.9087], ["O", 0.856, 0.6221, 0.6886], ["Zr", 0.5953, 0.0975, 0.9038], ["O", 0.3587, 0.0164, 0.6649], ["Zr", 0.4018, 0.0622, 0.5893], ["O", 0.4178, 0.2786, 0.7059], ["O", 0.6712, 0.298, 0.6942], ["O", 0.3671, 0.7222, 0.7112], ["O", 0.7221, 0.5112, 0.846], ["O", 0.6778, 0.6763, 0.615], ["O", 0.0637, 0.3002, 0.8431], ["Ti", 0.8721, 0.9487, 0.7714], ["O", 0.4393, 0.0211, 0.5273], ["Ti", 0.5741, 0.0785, 0.7817], ["O", 0.891, 0.8887, 0.4981], ["O", 0.2471, 0.4656, 0.9245], ["Ti", 0.4207, 0.8242, 0.9147], ["O", 0.7142, 0.9586, 0.6514], ["O", 0.8933, 0.9825, 0.889], ["O", 0.7469, 0.7473, 0.8834], ["Zr", 0.2532, 0.366, 0.6032], ["O", 0.1764, 0.1414, 0.6866], ["O", 0.5292, 0.2408, 0.8657], ["Zr", 0.7982, 0.2421, 0.7464], ["O", 0.0225, 0.7594, 0.8612], ["O", 0.6057, 0.4192, 0.9072], ["O", 0.0433, 0.8803, 0.6771], ["Ti", 0.8922, 0.8257, 0.889], ["Zr", 0.8893, 0.9765, 0.6615], ["O", 0.2454, 0.8228, 0.6318], ["O", 0.2599, 0.9615, 0.7408], ["O", 0.9219, 0.6168, 0.796], ["Zr", 0.3353, 0.1217, 0.7235], ["Zr", 0.2281, 0.5231, 0.7065], ["O", 0.6322, 0.1371, 0.5008], ["O", 0.1814, 0.3806, 0.6699], ["O", 0.2222, 0.0482, 0.5903], ["O", 0.8911, 0.1213, 0.6999], ["O", 0.4429, 0.5556, 0.8889], ["Zr", 0.6386, 0.8343, 0.8262], ["O", 0.4074, 0.6736, 0.6145], ["O", 0.5269, 0.062, 0.7194], ["O", 0.3828, 0.8666, 0.9839], ["O", 0.7898, 0.6983, 0.532], ["O", 0.8002, 0.4301, 0.7396], ["Zr", 0.3597, 0.8305, 0.7672], ["Zr", 0.5225, 0.2968, 0.6495], ["O", 0.8467, 0.5195, 0.6031], ["O", 0.5802, 0.4871, 0.7746], ["O", 0.0293, 0.2548, 0.9335], ["O", 0.84, 0.2717, 0.8155], ["Zr", 0.5376, 0.5569, 0.599], ["Ti", 0.5625, 0.992, 0.6634], ["O", 0.5152, 0.9102, 0.7833], ["O", 0.5233, 0.7674, 0.8698], ["O", 0.9396, 0.188, 0.5499]]}, "structure_after_r2scan": {"lattice_angstrom": [[11.361, 0.0, 0.0], [0.0, 11.361, 0.0], [0.0, 0.0, 29.84]], "sites_fractional": [["Ge", 0.9875, 0.9862, 0.4701], ["Ge", 0.2662, 0.2729, 0.4787], ["Ge", 0.0227, 0.5206, 0.4756], ["Ge", 0.2236, 0.7373, 0.4784], ["Ge", 0.5212, 0.0363, 0.4759], ["Ge", 0.7288, 0.2462, 0.4795], ["Ge", 0.4765, 0.4809, 0.4792], ["Ge", 0.7893, 0.7737, 0.4773], ["Ge", 0.1306, 0.3803, 0.4292], ["Ge", 0.3737, 0.1314, 0.4292], ["Ge", 0.1249, 0.8736, 0.426], ["Ge", 0.3705, 0.6271, 0.4331], ["Ge", 0.6209, 0.3798, 0.4303], ["Ge", 0.8729, 0.1365, 0.432], ["Ge", 0.6271, 0.8768, 0.4353], ["Ge", 0.8794, 0.6261, 0.4284], ["Ge", 0.0017, 0.2531, 0.3823], ["Ge", 0.2524, 0.0016, 0.3811], ["Ge", 0.0015, 0.7483, 0.3791], ["Ge", 0.2536, 0.5035, 0.3809], ["Ge", 0.4996, 0.2539, 0.3807], ["Ge", 0.7507, 0.0025, 0.3835], ["Ge", 0.5012, 0.7512, 0.3845], ["Ge", 0.7493, 0.5011, 0.3819], ["Ge", 0.125, 0.125, 0.3331], ["Ge", 0.375, 0.375, 0.3331], ["Ge", 0.125, 0.625, 0.3331], ["Ge", 0.375, 0.875, 0.3331], ["Ge", 0.625, 0.125, 0.3331], ["Ge", 0.875, 0.375, 0.3331], ["Ge", 0.625, 0.625, 0.3331], ["Ge", 0.875, 0.875, 0.3331], ["Ge", 0.0, 0.0, 0.2855], ["Ge", 0.25, 0.25, 0.2855], ["Ge", 0.0, 0.5, 0.2855], ["Ge", 0.25, 0.75, 0.2855], ["Ge", 0.5, 0.0, 0.2855], ["Ge", 0.75, 0.25, 0.2855], ["Ge", 0.5, 0.5, 0.2855], ["Ge", 0.75, 0.75, 0.2855], ["Ge", 0.125, 0.375, 0.2379], ["Ge", 0.375, 0.125, 0.2379], ["Ge", 0.125, 0.875, 0.2379], ["Ge", 0.375, 0.625, 0.2379], ["Ge", 0.625, 0.375, 0.2379], ["Ge", 0.875, 0.125, 0.2379], ["Ge", 0.625, 0.875, 0.2379], ["Ge", 0.875, 0.625, 0.2379], ["Ge", 0.0, 0.25, 0.1904], ["Ge", 0.25, 0.0, 0.1904], ["Ge", 0.0, 0.75, 0.1904], ["Ge", 0.25, 0.5, 0.1904], ["Ge", 0.5, 0.25, 0.1904], ["Ge", 0.75, 0.0, 0.1904], ["Ge", 0.5, 0.75, 0.1904], ["Ge", 0.75, 0.5, 0.1904], ["Ge", 0.125, 0.125, 0.1428], ["Ge", 0.375, 0.375, 0.1428], ["Ge", 0.125, 0.625, 0.1428], ["Ge", 0.375, 0.875, 0.1428], ["Ge", 0.625, 0.125, 0.1428], ["Ge", 0.875, 0.375, 0.1428], ["Ge", 0.625, 0.625, 0.1428], ["Ge", 0.875, 0.875, 0.1428], ["Ge", 0.0007, 0.0021, 0.0924], ["Ge", 0.2462, 0.2496, 0.093], ["Ge", 0.0065, 0.4987, 0.0932], ["Ge", 0.2484, 0.7442, 0.0934], ["Ge", 0.5002, 0.0013, 0.0956], ["Ge", 0.7523, 0.2467, 0.093], ["Ge", 0.5008, 0.4981, 0.0945], ["Ge", 0.7516, 0.7463, 0.0962], ["Ge", 0.1281, 0.3758, 0.0406], ["Ge", 0.3719, 0.1209, 0.0468], ["Ge", 0.1205, 0.868, 0.0452], ["Ge", 0.3662, 0.608, 0.0455], ["Ge", 0.6261, 0.3733, 0.0463], ["Ge", 0.8749, 0.1245, 0.0407], ["Ge", 0.6248, 0.8708, 0.0505], ["Ge", 0.8768, 0.6235, 0.0479], ["Ge", 0.9751, 0.2798, 0.9928], ["Ge", 0.2696, 0.9704, 0.0011], ["Ge", 0.9669, 0.7709, 0.9983], ["Ge", 0.2537, 0.4918, 0.9871], ["Ge", 0.4791, 0.2664, 0.0014], ["Ge", 0.7545, 0.9762, 0.9999], ["Ge", 0.4839, 0.7545, 0.0073], ["Ge", 0.7666, 0.4872, 0.0013], ["O", 0.1105, 0.637, 0.499], ["O", 0.3724, 0.2322, 0.6022], ["O", 0.1924, 0.5926, 0.8404], ["O", 0.9908, 0.7363, 0.9409], ["O", 0.3882, 0.4862, 0.7289], ["O", 0.3819, 0.3658, 0.498], ["Ti", 0.3514, 0.5648, 0.8366], ["O", 0.3773, 0.4076, 0.8248], ["O", 0.2135, 0.0203, 0.9506], ["O", 0.2797, 0.7563, 0.9033], ["O", 0.5215, 0.7154, 0.951], ["Zr", 0.4244, 0.3602, 0.9039], ["O", 0.41, 0.4377, 0.6283], ["O", 0.754, 0.1868, 0.8877], ["O", 0.5471, 0.1188, 0.6258], ["O", 0.6119, 0.5848, 0.6904], ["O", 0.8507, 0.7922, 0.6312], ["O", 0.854, 0.87, 0.9765], ["O", 0.7566, 0.3255, 0.529], ["Zr", 0.8971, 0.3515, 0.5682], ["O", 0.0826, 0.0258, 0.514], ["Zr", 0.7606, 0.4493, 0.667], ["O", 0.7998, 0.8634, 0.8106], ["O", 0.9535, 0.0714, 0.7949], ["O", 0.5257, 0.5349, 0.5317], ["O", 0.1833, 0.1639, 0.7717], ["O", 0.7264, 0.064, 0.7615], ["O", 0.4721, 0.9011, 0.6119], ["O", 0.0962, 0.0635, 0.8625], ["O", 0.1721, 0.4194, 0.7617], ["Ti", 0.0911, 0.2951, 0.7797], ["O", 0.2143, 0.8038, 0.801], ["Zr", 0.1406, 0.9896, 0.7987], ["O", 0.0135, 0.8632, 0.7745], ["Zr", 0.6827, 0.3188, 0.8508], ["Ti", 0.1148, 0.353, 0.8981], ["O", 0.5369, 0.8194, 0.6855], ["Ti", 0.3884, 0.7867, 0.6474], ["O", 0.8791, 0.3291, 0.643], ["O", 0.4151, 0.6587, 0.7923], ["Zr", 0.1866, 0.668, 0.581], ["Ti", 0.0821, 0.1375, 0.5578], ["O", 0.1531, 0.6058, 0.6494], ["O", 0.2628, 0.7736, 0.5334], ["Zr", 0.0656, 0.6955, 0.7968], ["O", 0.0945, 0.6429, 0.7292], ["Zr", 0.9233, 0.1377, 0.8563], ["O", 0.0767, 0.2855, 0.6005], ["Zr", 0.4582, 0.3372, 0.768], ["O", 0.0086, 0.6867, 0.5936], ["Zr", 0.0061, 0.6997, 0.6682], ["O", 0.8245, 0.8638, 0.7145], ["Zr", 0.0249, 0.2371, 0.6666], ["O", 0.0086, 0.0694, 0.6226], ["O", 0.6699, 0.0137, 0.9532], ["O", 0.2939, 0.9959, 0.8309], ["Zr", 0.7055, 0.7511, 0.6748], ["O", 0.4326, 0.9825, 0.9055], ["O", 0.035, 0.4867, 0.9001], ["O", 0.9792, 0.4511, 0.525], ["O", 0.6309, 0.4122, 0.6196], ["O", 0.2735, 0.2503, 0.8924], ["O", 0.3951, 0.3864, 0.9765], ["Zr", 0.2619, 0.0737, 0.8889], ["O", 0.6493, 0.697, 0.7702], ["Ti", 0.5088, 0.5943, 0.7385], ["O", 0.2304, 0.5055, 0.5673], ["Zr", 0.1694, 0.9819, 0.6475], ["Ti", 0.8342, 0.6696, 0.5855], ["O", 0.2017, 0.2429, 0.5321], ["O", 0.6136, 0.0095, 0.8398], ["O", 0.6202, 0.254, 0.7841], ["Zr", 0.7601, 0.5545, 0.7809], ["O", 0.4203, 0.1613, 0.7811], ["O", 0.7185, 0.5747, 0.9567], ["Zr", 0.6255, 0.5971, 0.9019], ["O", 0.9821, 0.2851, 0.7342], ["O", 0.8622, 0.3798, 0.9777], ["O", 0.5019, 0.2105, 0.9465], ["O", 0.1639, 0.6198, 0.9752], ["Zr", 0.128, 0.6403, 0.9088], ["O", 0.8467, 0.6167, 0.6849], ["Zr", 0.5891, 0.0906, 0.9024], ["O", 0.3491, 0.0136, 0.6624], ["Zr", 0.3966, 0.0568, 0.5868], ["O", 0.4118, 0.2709, 0.7037], ["O", 0.6662, 0.2915, 0.6914], ["O", 0.3518, 0.7105, 0.7076], ["O", 0.7136, 0.5062, 0.8436], ["O", 0.6681, 0.6717, 0.6127], ["O", 0.0554, 0.2912, 0.8429], ["Ti", 0.8649, 0.9417, 0.7675], ["O", 0.4402, 0.018, 0.5254], ["Ti", 0.5663, 0.0725, 0.7801], ["O", 0.8853, 0.8874, 0.4952], ["O", 0.2453, 0.4582, 0.9241], ["Ti", 0.418, 0.8184, 0.9144], ["O", 0.702, 0.948, 0.6504], ["O", 0.8867, 0.9715, 0.885], ["O", 0.7468, 0.7415, 0.8817], ["Zr", 0.2469, 0.3608, 0.6016], ["O", 0.1667, 0.1355, 0.6843], ["O", 0.5243, 0.2346, 0.8644], ["Zr", 0.7903, 0.2362, 0.7438], ["O", 0.0142, 0.7496, 0.8617], ["O", 0.602, 0.4131, 0.9059], ["O", 0.0342, 0.8776, 0.6736], ["Ti", 0.8893, 0.8164, 0.8939], ["Zr", 0.879, 0.9717, 0.6576], ["O", 0.2354, 0.8171, 0.629], ["O", 0.2529, 0.9558, 0.7388], ["O", 0.9164, 0.6081, 0.7937], ["Zr", 0.3249, 0.1165, 0.7218], ["Zr", 0.2185, 0.5203, 0.7053], ["O", 0.6323, 0.1319, 0.4967], ["O", 0.1738, 0.3766, 0.668], ["O", 0.2171, 0.0438, 0.5875], ["O", 0.8818, 0.1164, 0.696], ["O", 0.4395, 0.5496, 0.8875], ["Zr", 0.6295, 0.8268, 0.8233], ["O", 0.3957, 0.6654, 0.6107], ["O", 0.5153, 0.0529, 0.7183], ["O", 0.3805, 0.8623, 0.983], ["O", 0.7846, 0.6962, 0.5292], ["O", 0.7945, 0.425, 0.7363], ["Zr", 0.3522, 0.821, 0.7632], ["Zr", 0.5154, 0.2895, 0.6471], ["O", 0.8356, 0.515, 0.5992], ["O", 0.5757, 0.477, 0.7708], ["O", 0.0342, 0.2545, 0.937], ["O", 0.8323, 0.267, 0.8127], ["Zr", 0.531, 0.5511, 0.5966], ["Ti", 0.5494, 0.9824, 0.6628], ["O", 0.5067, 0.901, 0.7812], ["O", 0.5207, 0.7595, 0.8695], ["O", 0.938, 0.1873, 0.5443]]}, "definitions": "The barrier for holes is the channel's valence edge less the insulator's, and that for electrons is the insulator's conduction edge less the channel's. By our own rule, the glass's valence edge passes over one filled level for every 20 anions, which in oxides usually puts it 0.2 to 0.7 eV under the highest, and with nitrogen can put it further. Its conduction edge passes over up to as many empty levels that are spread over fewer than ten atoms.", "run_times": ["r²SCAN and HSE06 on the channel's crystal in our DFT code (8 atoms): 44 s on 16 vCPUs (Intel Xeon).", "melt, quench and vibrations of the glass with PET-MAD, 6 runs (99 atoms): 1,515 to 1,631 s each on 4 vCPUs (AMD EPYC).", "r²SCAN relaxation of the glass in our DFT code, 6 runs (99 atoms): 95 to 451 s each on 16 vCPUs (AMD EPYC, Intel Xeon).", "levels of the glass in our DFT code, once with HSE06 and twice with dielectric-dependent PBE0, 6 runs (99 atoms): 178 to 382 s each on 16 vCPUs (AMD EPYC, Intel Xeon).", "melt and quench of the insulator on the channel with PET-MAD, 10 runs (224 atoms): 711 to 2,291 s each on 16 vCPUs (AMD EPYC, Intel Xeon).", "r²SCAN relaxation of the stack in our DFT code, 10 runs (224 atoms): 190 to 788 s each on 16 vCPUs (AMD EPYC, Intel Xeon)."]}